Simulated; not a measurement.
{"formula": "KCr3O8", "space_group": "C2/m", "property": "electronic permittivity and Born charges", "method": {"name": "HSE06 perturbation theory, with the ions held, on the structure from r²SCAN+U (U = 1 eV on Cr), in its magnetic order and averaged over that order's domains", "program": "dft", "known_error": "In our tests of HSE06 on 15 magnetic insulators, beside four in which it gave no value or didn't finish, the electronic permittivity was typically 6% from the measured one, and no crystal's mean error was much over 10%, except in two compounds of Eu, whose values were 20 and 51% too high."}, "notes": ["The indices and the reflectance, at normal incidence, hold well below the gap and above the vibrations, and the polarisability is by Clausius and Mossotti's relation. A single permittivity is a mean over directions, and the single index and the reflectance follow from the mean electronic permittivity. The principal indices are listed lowest first, and the birefringence is their spread.", "Tensors have x along a and y in the plane of a and b, and a Born tensor is that of the atom at its site's listed position, with a row for each direction of the field. An element's sites are numbered in the structure's order.", "The structure's stability wasn't tested in HSE06.", "The remaining notes are on the crystal's structure and ground state.", "In our tests on oxides, the gap in r²SCAN with a U missed measured ones by 0.5 eV on average, and was about as often too wide as too narrow.", "r²SCAN+U can choose the wrong magnetic order, or give one to a crystal that really has none."], "structure": {"cell": {"a": 8.557, "b": 5.449, "c": 7.655, "beta": 95.12}, "sites": [["K", "2a", 0, 0, 0], ["Cr", "2c", 0, 0, 0.5], ["Cr", "4i", 0.374, 0, 0.7043], ["O", "4i", 0.2258, 0, 0.5537], ["O", "4i", 0.3167, 0, 0.897], ["O", "8j", 0.0179, 0.2489, 0.3183]], "relaxed_in": "r²SCAN+U (U = 1 eV on Cr)", "starting_structure": "a measured one from the Crystallography Open Database"}, "values": {"electronic_permittivity": 3.62, "refractive_index": 1.9, "principal_refractive_indices": [1.766, 1.926, 2.009], "birefringence": 0.243, "reflectance_below_the_gap": 0.097, "electronic_polarisability_Å3_per_formula_unit": 19.8, "electronic_permittivity_tensor": [[3.71, 0, 0.03], [0, 4.04, 0], [0.03, 0, 3.12]], "born_charges_e": [{"site": "K", "mean": 1.32, "tensor": [[1.09, 0, 0.2], [0, 1.27, 0], [-0.12, 0, 1.6]]}, {"site": "Cr1", "mean": 4.08, "tensor": [[4.35, 0, -1.42], [0, 5.22, 0], [0.63, 0, 2.66]]}, {"site": "Cr2", "mean": 3.81, "tensor": [[3.83, 0, 0.54], [0, 4.39, 0], [-0.25, 0, 3.2]]}, {"site": "O1", "mean": -1.57, "tensor": [[-2.93, 0, -1.59], [0, -0.53, 0], [-1.23, 0, -1.24]]}, {"site": "O2", "mean": -1.19, "tensor": [[-0.71, 0, 0.55], [0, -0.48, 0], [0.82, 0, -2.39]]}, {"site": "O3", "mean": -1.87, "tensor": [[-1.45, -1.51, 0.56], [-1.48, -3.32, 0.87], [0.2, 0.57, -0.85]]}]}, "ground_state": {"method": "r²SCAN+U", "program": "dft", "energy_above_hull_meV_per_atom": 0, "magnetic_order": "antiferromagnetic"}, "run_times": {"this_property": ["HSE06 single point (24 atoms, 12 k-points, spin-polarised): 25 s on 16 vCPUs (AMD EPYC).", "HSE06 DFPT permittivity and Born charges with their ground state (24 atoms, 12 k-points, further k-points of its own for the field's response, spin-polarised): 2.6 min on 32 vCPUs (AMD EPYC).", "Together these used 91 vCPU-minutes."]}}